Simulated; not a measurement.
{"formula": "Zn(AsF6)F", "space_group": "Imma", "property": "Seebeck coefficient against doping and temperature", "of": {"carriers": "electrons"}, "method": {"name": "Boltzmann equation at a constant relaxation time, on r²SCAN's bands with spin–orbit coupling", "program": "The DFT code and BoltzTraP2 26.3.1", "known_error": "In our only tests with gaps over 1 eV in r²SCAN, on three oxides and TiCoSb, whose gaps reach 2.2 eV, it fell short of all 14 measured coefficients, typically by a third."}, "notes": ["BoltzTraP2 interpolated the bands from 103 k-points that symmetry leaves distinct, and misses further points near the edges by about 1 meV.", "Each mass is that of one parabolic band with as many electrons and the same conductivity or Seebeck coefficient.", "The values without an axis are for grains of all orientations side by side.", "While one sign of carrier conducts, the coefficient depends on how the relaxation time changes with energy, and not on its length. The second set of values has scattering in proportion to the density of states, which in doped crystals missed measurements by more, nearly always falling short, and sometimes had the wrong sign.", "The highest power factor is sought among the dopings of 10¹⁷ to 10²¹ per cm³ that give the coefficient the carriers' own sign, and leave the Fermi level within 0.5 eV of the gap.", "Doping only moves the Fermi level in the static crystal's bands, which is crude at 10²¹ per cm³. Phonon drag and polarons are left out, and whether the crystal can be so doped or so heated isn't calculated.", "The remaining notes are on the crystal's structure and ground state.", "The gap of a halide in r²SCAN is typically 25 to 35% too narrow, by our tests."], "structure": {"cell": {"a": 7.064, "b": 10.792, "c": 6.656}, "sites": [["Zn", "4c", 0.25, 0.25, 0.25], ["As", "4a", 0, 0, 0], ["F", "4e", 0, 0.25, 0.3457], ["F", "8h", 0, 0.0249, 0.7475], ["F", "16j", 0.1768, 0.1141, 0.0288]], "relaxed_in": "r²SCAN", "starting_structure": "a guess, made by putting other elements into another crystal's structure, and relaxing or resizing it with learned potentials"}, "values": {"net_doping_per_cm3": [1e+18, 1e+19, 1e+20, 1e+21], "seebeck_coefficient_microvolt_per_K": {"300 K": [-450, -256, -94, -23], "600 K": [-540, -344, -160, -46], "900 K": [-594, -396, -207, -66]}, "seebeck_coefficient_with_scattering_by_density_of_states_microvolt_per_K": {"300 K": [-400, -210, -64, -9], "600 K": [-490, -295, -118, -18], "900 K": [-542, -344, -158, -27]}, "seebeck_coefficient_by_axis_microvolt_per_K": {"a": {"300 K": [-450, -256, -94, -23], "600 K": [-540, -344, -160, -46], "900 K": [-594, -396, -206, -66]}, "b": {"300 K": [-450, -257, -95, -25], "600 K": [-542, -345, -162, -49], "900 K": [-596, -399, -209, -70]}, "c": {"300 K": [-449, -255, -93, -22], "600 K": [-539, -342, -159, -43], "900 K": [-592, -394, -204, -61]}}, "conductivity_over_relaxation_time_1e18_per_ohm_m_s": {"300 K": [0.039, 0.39, 3.8, 30], "600 K": [0.038, 0.38, 3.7, 30], "900 K": [0.036, 0.36, 3.5, 29]}, "conductivity_over_relaxation_time_by_axis_1e18_per_ohm_m_s": {"a": {"300 K": [0.044, 0.44, 4.3, 34], "600 K": [0.043, 0.43, 4.2, 34], "900 K": [0.041, 0.41, 4.0, 33]}, "b": {"300 K": [0.042, 0.42, 4.1, 35], "600 K": [0.041, 0.41, 4.0, 34], "900 K": [0.04, 0.4, 3.9, 34]}, "c": {"300 K": [0.031, 0.31, 2.9, 23], "600 K": [0.029, 0.29, 2.8, 22], "900 K": [0.028, 0.28, 2.7, 21]}}, "fermi_level_above_the_conduction_band_bottom_eV": {"300 K": [-0.07, 0.0, 0.1, 0.45], "600 K": [-0.2, -0.07, 0.08, 0.44], "900 K": [-0.34, -0.16, 0.04, 0.43]}, "conductivity_mass_in_electron_masses": {"300 K": [0.72, 0.72, 0.74, 0.93], "600 K": [0.75, 0.75, 0.77, 0.94], "900 K": [0.78, 0.78, 0.79, 0.96]}, "seebeck_mass_in_electron_masses": {"300 K": [0.71, 0.71, 0.72, 0.78], "600 K": [0.72, 0.72, 0.73, 0.77], "900 K": [0.73, 0.73, 0.73, 0.75]}, "highest_power_factor_over_relaxation_time_1e10_W_per_m_K2_s": {"300 K": 3.5, "600 K": 9.6, "900 K": 17}, "doping_at_that_power_factor_per_cm3": {"300 K": 5e+19, "600 K": 1e+20, "900 K": 3e+20}, "seebeck_coefficient_at_that_power_factor_microvolt_per_K": {"300 K": -130, "600 K": -137, "900 K": -140}, "gap_of_these_bands_eV": 4.57}, "ground_state": {"method": "r²SCAN", "program": "dft", "energy_above_hull_meV_per_atom": 1, "magnetic_order": "none"}, "notes_on_the_results": {"notes": ["The bands have a gap of 4.57 eV, against a gap of 4.58 eV without spin–orbit coupling.", "Within 0.3 eV of their bottom, the conduction bands have minima at Γ (one valley)."]}, "run_times": {"this_property": ["r²SCAN+SOC single point with band energies, 3 runs (18 atoms, 48 k-points): from 10 s (bands at 33 k-points) to 31 s (bands at 67 k-points) on 16 vCPUs, summing to 53 s.", "BoltzTraP2, band interpolation and Boltzmann transport (18 atoms, 6 bands, 103 irreducible k-points): 3 s on 4 vCPUs (AMD EPYC).", "BoltzTraP2, band interpolation and search for valleys (18 atoms, 6 bands, 103 irreducible k-points): 2 s on 4 vCPUs (AMD EPYC).", "Together these used 14 vCPU-minutes."]}}